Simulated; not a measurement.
{"formula": "Tl2SnI4", "space_group": "Cmmm", "property": "spin–orbit splittings at the band edges", "method": {"name": "r²SCAN with spin–orbit coupling", "program": "dft", "known_error": "In our tests on 11 semiconductors with no atom heavier than tellurium, r²SCAN's split-off energies were typically 5% under the measured ones (in Carrier and Wei, arXiv:cond-mat/0403409), while its gaps are usually too narrow, and its spin splittings have had only one test against measurement (Sakano et al., arXiv:1205.3005)."}, "notes": ["The bands, and so the gap, were made self-consistent with spin–orbit coupling, with no atom moved.", "The crystal has an inversion, which with time reversal keeps every level twofold, so no band's spins are split.", "Coordinates of k are in the reciprocal axes of the conventional cell.", "The remaining notes are on the crystal's structure and ground state.", "Without spin–orbit coupling, the gap in r²SCAN+rVV10 of a halide of Tl or Pb is typically about 10% too narrow.", "With spin–orbit coupling a gap in r²SCAN+rVV10 is usually too narrow, so it needn't be nearer the real one than the gap without."], "values": {"r²SCAN_gap_without_the_coupling_eV": 2.17, "r²SCAN_gap_with_the_coupling_eV": 1.79, "valence_top_at": "Γ", "conduction_bottom_at": "zone-boundary point k = (0, 1, 0.5)", "valence_spin_splitting_meV": 0, "valence_spin_splitting_coefficient_α_eV_Å": 0, "conduction_spin_splitting_meV": 0, "conduction_spin_splitting_coefficient_α_eV_Å": 0}, "structure": {"cell": {"a": 10.121, "b": 13.722, "c": 4.631}, "sites": [["Tl", "4e", 0.25, 0.25, 0], ["Sn", "2c", 0.5, 0, 0.5], ["I", "4g", 0.2791, 0, 0], ["I", "4j", 0, 0.2661, 0.5]], "relaxed_in": "r²SCAN+rVV10", "starting_structure": "a calculated one from the Alexandria database"}, "ground_state": {"method": "r²SCAN+rVV10", "program": "dft", "energy_above_hull_meV_per_atom": 50, "magnetic_order": "none"}, "notes_on_the_results": {"notes": ["Without the coupling, neither edge is a threefold level that lies clear of the other bands, so no split-off energy is given."]}, "run_times": {"this_property": ["r²SCAN single point, 2 runs (7 atoms): 6 s (32 k-points) and 13 s (120 k-points) on 4 vCPUs (AMD EPYC).", "r²SCAN single point with band energies, 2 runs (7 atoms, 32 k-points): 12 s (bands at 20 k-points) and 19 s (bands at 58 k-points) on 4 vCPUs.", "r²SCAN+SOC single point with band energies (7 atoms, 32 k-points, with a search for the band edges over many further k-points): 9 s on 16 vCPUs (AMD EPYC).", "Together these used 5.7 vCPU-minutes."]}}